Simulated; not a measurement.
{"formula": "InSnF3", "space_group": "Cm", "property": "spin–orbit splittings at the band edges", "method": {"name": "r²SCAN with spin–orbit coupling", "program": "dft", "known_error": "In our tests on 11 semiconductors with no atom heavier than tellurium, r²SCAN's split-off energies were typically 5% under the measured ones (in Carrier and Wei, arXiv:cond-mat/0403409), while its gaps are usually too narrow, and its spin splittings have had only one test against measurement (Sakano et al., arXiv:1205.3005)."}, "notes": ["The bands, and so the gap, were made self-consistent with spin–orbit coupling, with no atom moved.", "Coordinates of k are in the reciprocal axes of the conventional cell.", "The remaining notes are on the crystal's structure and ground state.", "The gap of a halide in r²SCAN+rVV10 is typically 25 to 35% too narrow, by our tests."], "structure": {"cell": {"a": 8.89, "b": 4.154, "c": 6.189, "beta": 122.66}, "sites": [["In", "2a", 0, 0, 0], ["Sn", "2a", 0.4859, 0, 0.4767], ["F", "2a", 0.0701, 0, 0.64], ["F", "2a", 0.5484, 0, 0.8588], ["F", "2a", 0.7519, 0, 0.5947]], "relaxed_in": "r²SCAN+rVV10", "starting_structure": "a calculated one, made by putting other elements into a structure from the Materials Project or the Crystallography Open Database and relaxing it with the learned potential PET-OMat"}, "values": {"r²SCAN_gap_without_the_coupling_eV": 2.05, "r²SCAN_gap_with_the_coupling_eV": 2.02, "valence_top_at": "Γ", "conduction_bottom_at": "near k = (0.86, 0.43, −0.54)", "valence_spin_splitting_meV": 0, "valence_spin_splitting_coefficient_α_eV_Å": 0.09, "conduction_spin_splitting_meV": 68}, "ground_state": {"method": "r²SCAN+rVV10", "program": "dft", "energy_above_hull_meV_per_atom": 97, "magnetic_order": "none"}, "notes_on_the_results": {"notes": ["Without the coupling, neither edge is a threefold level that lies clear of the other bands, so no split-off energy is given.", "Spins at the valence edge: the band's two branches lie within 1 meV of each other. Near Γ they part by 2αk, with a linear coefficient α of 0.09 eV Å along [0 0 1] and next to nothing across it. The spins keep mostly to one axis, along [0 1 0]. Their component along it makes up 98% of their squared length, with each direction of k weighted by its splitting squared. Rashba's pattern makes up 63% of the spins' squared length, with the same weights.", "Spins at the conduction edge: the band's two branches lie 68 meV apart, with their spins roughly along [2 0 3]. The edge is a valley away from the k-points at which time reversal makes them meet, so it has no linear coefficient. Of such points the band comes nearest to the edge at the zone-boundary point k = (0.5, 0.5, −0.5), 109 meV higher, near which its branches part by 2αk, with α of 0.30 eV Å roughly along [1 3 1], 0.14 along [1 0 −1], and next to nothing at right angles to both.", "The remaining notes are on the crystal's structure and ground state.", "The crystal's relaxation began in space group P1 with 5 atoms in the primitive cell, and ended within 0.03 Å of the higher symmetry of space group Cm."]}, "run_times": {"this_property": ["r²SCAN single point, 2 runs (5 atoms): 6 s (90 k-points) and 20 s (432 k-points) on 4 vCPUs (AMD EPYC).", "r²SCAN single point with band energies, 4 runs (5 atoms, 90 k-points): from 7 s (bands at 45 k-points) to 19 s (bands at 365 k-points) on 4 vCPUs (AMD EPYC), summing to 43 s.", "r²SCAN+SOC single point with band energies (5 atoms, 90 k-points, with a search for the band edges over many further k-points): 13 s on 16 vCPUs (AMD EPYC).", "Together these used 8.1 vCPU-minutes."]}}